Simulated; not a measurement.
{"material": "amorphous Si₄₃C₂₉B₂₁N₇ at 2.071 g/cm³", "family": "covalent amorphous films", "design": {"base": "Si", "second": "B", "second_percent": 21, "third": "C", "third_percent": 29, "fourth": "N", "fourth_percent": 7, "packing": 80}, "nominal_atomic_percent": {"B": 21.0, "C": 29.0, "N": 7.0, "Si": 43.0}, "method": "One cell of this glass, which learned potentials quenched from the melt and DFT then relaxed. One cell's values scatter about the glass's. Springs hindered gas molecules from forming while it was hot, and where there is Si they also hinder any O from bonding to C or H. The density is an input. So fast a quench leaves far more dangling bonds than a real film has, and the composition may really crystallise or unmix. VASP then calculated the cells in r²SCAN+rVV10 at one k-point, without spin. A cell counts as relaxed if no force is over 0.15 eV/Å. A learned potential proposes how the ions follow a strain or a field, and directions in which it slides are pinned. That can leave one cell's modulus a fifth too high. The moduli are Voigt's averages, an upper bound. Neighbours are counted within 0.4 Å of the sum of their covalent radii but not across four-membered rings, and their means are over the atoms other than hydrogen. The mean bond length averages each kind of bond's median, and leaves out bonds to hydrogen. The formation energy is from the elements' crystals and molecules, whose runs had their own cutoff and k-meshes, with no correction. The electrons' responses are plain r²SCAN's. The spectrum is of independent electrons on a finer mesh, with the empty bands raised by HSE06's shift. The index is at 633 nm, from ε∞ in a finite field, with that spectrum's dispersion. A defect's absorption can pull a cell's index below √ε∞.", "check_against_measurements": {"summary": "Against measurements on deposited films, at their measured densities, this method's mean error, and its root-mean-square error in a change, were: Young's modulus 15% high and 31% (9 cases, and 4 with no value); index 31% high and 76% (10 cases, and 7 with no value); dielectric constant κ 4% low and 23% (13 cases, and 1 with no value). Over amorphous materials of all sorts, they were 1% high and 2% for 50 bond lengths, and 1% high and 13% for 53 coordination numbers. The index did no better than predicting no change. No formation energy or thermal conductivity was compared.", "properties": {"Young's modulus": {"bar": "missed, with an error in a change of 31%, against a bar of 22% and 143% for predicting no change", "least_change_taken_as_resolved": "37%"}, "dielectric constant κ": {"bar": "missed, with an error in a change of 23%, against a bar of 15% and 40% for predicting no change", "least_change_taken_as_resolved": "27%"}, "mean bond length": {"bar": "missed, with an error in a change of 2.7% among films, against a bar of 2% and 22% for predicting no change", "least_change_taken_as_resolved": "4%"}, "mean coordination number": {"bar": "missed, with an error in a change of 13% (15% among films), against a bar of 10% and 69% for predicting no change", "least_change_taken_as_resolved": "17%"}}, "failed": {"refractive index": "an error in a change of 76%, against a bar of 3.5% and 18% for predicting no change"}}, "atoms_in_the_cell": {"B": 21, "C": 29, "N": 7, "Si": 43}, "density_g_per_cm3": 2.071, "youngs_modulus_gpa": 134.821, "mean_coordination": 3.52, "mean_bond_length_angstrom": 1.924, "formation_energy_ev_per_atom": 0.207, "pressure_gpa": -8.027, "bulk_modulus_gpa": 67.777, "shear_modulus_gpa": 57.691, "failures": [], "structure_from_the_learned_potential": {"cubic_cell_side_angstrom": 11.468, "positions_angstrom": {"B": [[10.106, 11.102, 10.275], [3.413, 10.757, 10.828], [1.766, 10.953, 7.681], [1.2, 1.064, 0.863], [4.215, 5.305, 3.55], [10.268, 3.606, 8.064], [2.457, 3.182, 3.402], [7.665, 10.838, 11.272], [0.429, 1.615, 2.291], [11.025, 7.594, 9.913], [1.98, 8.666, 10.992], [0.146, 8.847, 7.773], [0.993, 10.943, 0.25], [1.771, 6.984, 8.849], [11.349, 3.572, 4.027], [0.724, 3.225, 0.254], [7.296, 0.406, 2.284], [9.233, 8.007, 1.429], [8.239, 9.205, 2.155], [3.935, 3.801, 1.55], [5.488, 0.558, 0.478]], "C": [[3.058, 7.491, 8.127], [2.809, 4.84, 6.956], [3.932, 0.663, 0.12], [2.112, 0.703, 8.309], [1.917, 5.603, 9.752], [10.435, 6.142, 10.33], [8.633, 10.446, 10.019], [4.322, 8.848, 5.753], [3.363, 3.131, 9.186], [10.008, 9.023, 7.566], [1.32, 9.72, 6.943], [4.285, 10.051, 9.781], [10.581, 0.785, 9.424], [3.059, 4.392, 4.262], [0.26, 4.44, 0.828], [0.774, 7.751, 11.393], [3.592, 2.496, 2.481], [8.107, 10.781, 1.411], [8.098, 6.221, 3.826], [10.939, 10.495, 0.127], [7.526, 8.962, 3.583], [1.327, 2.079, 11.015], [0.378, 3.171, 8.162], [4.894, 6.705, 4.048], [0.21, 4.385, 5.372], [9.802, 3.5, 3.442], [0.948, 2.697, 3.31], [7.822, 0.844, 3.728], [1.903, 7.305, 5.131]], "N": [[3.726, 3.73, 0.16], [6.015, 0.927, 1.817], [10.543, 0.95, 2.418], [4.523, 5.002, 2.145], [0.511, 7.781, 8.718], [2.087, 10.116, 11.234], [6.392, 0.006, 10.969]], "Si": [[9.396, 1.711, 8.45], [3.203, 3.251, 5.983], [7.846, 11.326, 8.503], [10.817, 0.733, 5.613], [7.373, 10.601, 4.65], [2.675, 8.443, 6.614], [10.735, 8.654, 0.348], [5.321, 2.091, 2.945], [0.619, 5.841, 11.099], [4.898, 10.468, 5.059], [9.204, 8.724, 9.336], [8.488, 4.423, 4.468], [9.039, 6.296, 0.248], [9.894, 11.252, 1.394], [0.748, 2.731, 6.305], [10.267, 4.666, 1.922], [5.45, 7.295, 5.796], [0.116, 7.962, 4.645], [2.985, 10.522, 3.599], [5.318, 6.5, 10.314], [1.877, 5.378, 5.374], [9.84, 6.785, 2.924], [0.722, 1.623, 9.238], [4.096, 6.099, 7.484], [9.579, 1.59, 3.73], [3.453, 8.056, 4.196], [6.554, 7.118, 3.053], [7.925, 7.666, 5.045], [3.708, 4.733, 10.166], [6.851, 2.353, 4.621], [9.927, 7.52, 6.323], [3.708, 8.337, 9.763], [7.703, 6.677, 9.722], [0.836, 10.303, 5.09], [10.08, 4.889, 6.314], [9.141, 10.559, 6.647], [1.909, 4.198, 8.481], [2.978, 0.845, 1.775], [5.631, 6.029, 1.184], [3.164, 2.271, 10.861], [3.758, 1.625, 8.142], [5.55, 11.29, 9.319], [9.475, 5.112, 9.169]]}}, "structure_relaxed_by_dft": {"cubic_cell_side_angstrom": 11.468, "positions_angstrom": {"B": [[10.07, 11.146, 10.233], [3.421, 10.716, 10.869], [1.723, 10.965, 7.702], [1.197, 1.028, 0.676], [4.252, 5.284, 3.607], [10.234, 3.61, 8.052], [2.532, 3.172, 3.49], [7.643, 10.896, 11.266], [0.616, 1.618, 2.376], [11.087, 7.581, 9.92], [1.976, 8.627, 10.939], [0.131, 8.846, 7.775], [1.015, 10.908, 0.148], [1.792, 7.017, 8.862], [11.406, 3.581, 4.043], [0.704, 3.365, 0.251], [7.332, 0.4, 2.275], [9.201, 8.005, 1.384], [8.218, 9.198, 2.111], [3.944, 3.709, 1.653], [5.432, 0.555, 0.554]], "C": [[3.026, 7.528, 8.079], [2.866, 4.861, 7.047], [3.826, 0.621, 0.209], [2.089, 0.703, 8.347], [1.934, 5.641, 9.786], [10.416, 6.144, 10.269], [8.584, 10.5, 10.013], [4.303, 8.86, 5.74], [3.303, 3.133, 9.283], [9.985, 9.026, 7.598], [1.268, 9.747, 6.927], [4.295, 10.052, 9.822], [10.546, 0.801, 9.357], [3.107, 4.378, 4.335], [0.283, 4.547, 0.873], [0.717, 7.764, 11.325], [3.622, 2.411, 2.591], [8.131, 10.819, 1.388], [8.091, 6.22, 3.788], [10.946, 10.526, 0.041], [7.52, 8.98, 3.557], [1.187, 2.134, 11.038], [0.371, 3.208, 8.152], [4.871, 6.715, 4.04], [0.239, 4.389, 5.384], [9.879, 3.517, 3.416], [1.044, 2.695, 3.348], [7.916, 0.853, 3.678], [1.881, 7.308, 5.12]], "N": [[3.629, 3.704, 0.282], [6.008, 0.895, 1.879], [10.712, 0.941, 2.332], [4.621, 4.873, 2.243], [0.516, 7.795, 8.706], [2.097, 10.055, 11.227], [6.345, 0.076, 11.006]], "Si": [[9.329, 1.764, 8.431], [3.217, 3.232, 6.113], [7.793, 11.39, 8.492], [10.829, 0.763, 5.588], [7.46, 10.601, 4.622], [2.615, 8.452, 6.592], [10.657, 8.683, 0.253], [5.398, 2.098, 3.006], [0.596, 5.875, 11.085], [4.931, 10.399, 4.973], [9.161, 8.75, 9.383], [8.518, 4.43, 4.437], [9.014, 6.253, 0.211], [9.939, 11.267, 1.338], [0.796, 2.735, 6.33], [10.232, 4.738, 1.91], [5.444, 7.291, 5.793], [0.056, 7.922, 4.62], [2.906, 10.478, 3.637], [5.26, 6.419, 9.794], [1.922, 5.38, 5.442], [9.85, 6.842, 2.918], [0.687, 1.649, 9.208], [4.184, 6.153, 7.575], [9.679, 1.605, 3.658], [3.444, 8.027, 4.19], [6.502, 7.101, 2.969], [7.881, 7.651, 5.013], [3.662, 4.735, 10.29], [6.953, 2.35, 4.666], [9.878, 7.545, 6.335], [3.716, 8.341, 9.702], [7.7, 6.638, 9.699], [0.738, 10.283, 5.096], [10.075, 4.924, 6.286], [9.125, 10.588, 6.669], [1.895, 4.238, 8.532], [2.921, 0.798, 1.932], [5.927, 5.532, 1.198], [3.091, 2.259, 10.929], [3.749, 1.641, 8.214], [5.524, 11.307, 9.357], [9.454, 5.16, 9.073]]}}, "run_times": ["melt and quenches on learned NEPs in LAMMPS, and an anneal on PET-MAD-S 1.6, 6 runs (100 atoms): 6,427 to 9,178 s each on 4 vCPUs (AMD EPYC).", "r²SCAN+rVV10 relaxation in VASP, 5 runs (100 atoms): 694 to 1,570 s each on 16 vCPUs (AMD EPYC, Intel Xeon).", "r²SCAN response to a field in VASP (100 atoms): 1,554 s on 16 vCPUs (Intel Xeon).", "r²SCAN response to a field in VASP (again, by damped steps, as the Born charges had missed their sum rule) (100 atoms): 12,200 s on 16 vCPUs (AMD EPYC).", "r²SCAN+rVV10 force constants in VASP (100 atoms): 814 s on 16 vCPUs (AMD EPYC).", "r²SCAN+rVV10 elastic constants in VASP, 5 runs (100 atoms): 726 to 1,150 s each on 16 vCPUs (AMD EPYC, Intel Xeon).", "HSE06 levels in VASP, 3 runs (100 atoms): 105 to 200 s each on 16 vCPUs (AMD EPYC, Intel Xeon).", "r²SCAN optical spectrum in VASP, 3 runs (100 atoms): 366 to 543 s each on 16 vCPUs (AMD EPYC).", "r²SCAN response to a field in VASP, with no result, 2 runs: 87 to 112 s each on 16 vCPUs (AMD EPYC)."]}